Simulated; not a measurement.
{"formula": "ZrHI3", "space_group": "Ima2", "property": "spin–orbit splittings at the band edges", "method": {"name": "r²SCAN with spin–orbit coupling", "program": "dft", "known_error": "In our tests on 11 semiconductors with no atom heavier than tellurium, r²SCAN's split-off energies were typically 5% under the measured ones (in Carrier and Wei, arXiv:cond-mat/0403409), while its gaps are usually too narrow, and its spin splittings have had only one test against measurement (Sakano et al., arXiv:1205.3005)."}, "notes": ["The bands, and so the gap, were made self-consistent with spin–orbit coupling, with no atom moved.", "Coordinates of k are in the reciprocal axes of the conventional cell.", "The remaining notes are on the crystal's structure and ground state.", "The gap of a halide in r²SCAN+rVV10 is typically 25 to 35% too narrow, by our tests.", "With spin–orbit coupling a gap in r²SCAN+rVV10 is usually too narrow, so it needn't be nearer the real one than the gap without."], "values": {"r²SCAN_gap_without_the_coupling_eV": 2.21, "r²SCAN_gap_with_the_coupling_eV": 2.06, "valence_top_at": "near k = (0, 0.17, 0)", "conduction_bottom_at": "near k = (1, 0.13, 0)", "valence_spin_splitting_meV": 160, "valence_spin_splitting_coefficient_α_eV_Å": 0.99, "conduction_spin_splitting_meV": 4}, "structure": {"cell": {"a": 14.013, "b": 9.38, "c": 6.392}, "sites": [["Zr", "4b", 0.25, 0.1746, 0], ["H", "4b", 0.25, 0.167, 0.3008], ["I", "4b", 0.25, 0.6099, 0.5975], ["I", "8c", 0.1081, 0.1295, 0.6669]], "relaxed_in": "r²SCAN+rVV10", "starting_structure": "a calculated one from the Alexandria database"}, "ground_state": {"method": "r²SCAN+rVV10", "program": "dft", "energy_above_hull_meV_per_atom": 52, "magnetic_order": "none"}, "notes_on_the_results": {"notes": ["Without the coupling, neither edge is a threefold level that lies clear of the other bands, so no split-off energy is given.", "Spins at the valence edge: the band's two branches lie 159 meV apart. The edge lies 0.112 Å⁻¹ from Γ, where time reversal makes them meet, and 68 meV higher than the band there. Near Γ they part by 2αk, with a linear coefficient α of 0.99 eV Å along [0 1 0] and next to nothing across it. The spins keep mostly to one axis, along [1 0 0]. Their component along it makes up 100% of their squared length, with each direction of k weighted by its splitting squared. Rashba's pattern makes up 56% of the spins' squared length, with the same weights.", "Spins at the conduction edge: the band's two branches lie 3.9 meV apart. The edge lies 0.084 Å⁻¹ from the zone-boundary point k = (1, 0, 0), where time reversal makes them meet, and 6.3 meV lower than the band there. That is more than the splitting, so the edge has been moved by something else, and no linear coefficient describes it."]}, "run_times": {"this_property": ["r²SCAN single point, 2 runs (10 atoms): 10 s (24 k-points) and 23 s (96 k-points) on 4 vCPUs (Intel Xeon).", "r²SCAN single point with band energies (10 atoms, 24 k-points, bands at 58 k-points): 18 s on 16 vCPUs (Intel Xeon).", "r²SCAN single point with band energies, 2 runs (10 atoms, 24 k-points): 16 s (bands at 7 k-points) and 20 s (bands at 20 k-points) on 4 vCPUs (Intel Xeon).", "r²SCAN+SOC single point with band energies (10 atoms, 24 k-points, with a search for the band edges over many further k-points): 70 s on 16 vCPUs (Intel Xeon).", "Together these used 28 vCPU-minutes."]}}